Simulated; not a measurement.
{"formula": "LaTe", "space_group": "Fm-3m", "property": "relaxed structure and ground state", "method": {"name": "optB88-vdW", "program": "VASP 6.6.1", "in_general": "The crystal is relaxed with density functional theory in VASP, a plane-wave PAW code, using optB88-vdW, a nonlocal van der Waals functional, with spin. DFT starts from a learned potential's guess (PET-MAD or PET-OMat) where that lies near the starting structure, and from the starting structure too where the guess goes far. A few collinear magnetic orders are tried wherever a moment survives, and the relaxation keeps the starting symmetry unless such an order lowers it. All this is at 0 K, for perfectly ordered crystals, without zero-point energy, spin–orbit coupling or a Hubbard U. VASP gives the energies, forces and stresses, and our own optimiser moves the atoms and the cell, with the stress corrected for the finite cutoff."}, "values": {"volume_Å3_per_atom": 34.04, "density_g_per_cm3": 6.5, "formation_energy_eV_per_atom": -1.629, "band_gap_eV": 0.0, "magnetic_order": "none"}, "structure": {"cell": {"a": 6.482}, "sites": [["La", "4a", 0, 0, 0], ["Te", "4b", 0.5, 0.5, 0.5]], "relaxed_in": "optB88-vdW", "starting_structure": "a measured one from the Crystallography Open Database", "before_relaxation": {"space_group": "Fm-3m", "cell": {"a": 6.436}, "sites": [["La", "4a", 0, 0, 0], ["Te", "4b", 0.5, 0.5, 0.5]]}}, "measured": ["Measured at an unlisted temperature: a = 6.436 Å (Ramsey et al., Inorganic Chemistry 4, 1154, 1965; COD 4344351). The relaxed volume is 2.2% larger."], "notes_on_the_results": {"notes": ["Relaxed LaTe: space group Fm-3m, 2 atoms in the primitive cell, 34.04 Å³ per atom, 6.50 g/cm³", "Neighbours: La has 6 Te at 3.24 Å [LaTe₆ octahedron]. Te has 6 La at 3.24 Å.", "Formation energy: −1.629 eV per atom, from double hcp La (space group P6_3/mmc) and trigonal Te (space group P3_121).", "Magnetism: no moments. No lower state came from starting with parallel spins.", "Band gap (optB88-vdW): none, so it is a metal. The density of states at the Fermi level, averaged over about 0.1 eV, is 0.79 per eV per atom."]}, "run_times": {"this_calculation": ["VASP, optB88-vdW single point, 3 runs (2 atoms, light settings): from 10 s (9×9×9 k-mesh) to 15 s (9×9×9 k-mesh, spin-polarised) on 16 vCPUs (AMD EPYC), summing to 39 s.", "The learned potential PET-OMat, finite-difference Hessian to precondition DFT's relaxation, 2 runs (2 atoms): 12 to 15 s each on 4 vCPUs (AMD EPYC).", "VASP, optB88-vdW relaxation, 2 runs (2 atoms, 3 steps): 53 s (12×12×12 k-mesh) and 57 s (9×9×9 k-mesh) on 16 vCPUs (AMD EPYC).", "VASP, optB88-vdW single point with band energies (2 atoms, 9×9×9 k-mesh, bands at 72 k-points): 31 s on 16 vCPUs (AMD EPYC).", "Together these used 50 vCPU-minutes."]}}